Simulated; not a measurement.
{"formula": "MgAg6Ge", "space_group": "P4/mmm", "property": "orbital make-up of the electronic states", "method": {"name": "r²SCAN, with Löwdin's projections of the states", "program": "our DFT code", "known_error": "In our tests on 61 crystals, our DFT code and VASP agreed within 0.05 eV on a centre and 1 point on a share nine times in ten, but another choice of orbitals often changes a share by 10 to 60% of itself, and typically moves a centre by 0.1 eV, or by 0.3 for an early metal's d and 0.7 for a metal's p."}, "notes": ["Our DFT code projects the states on free atoms' orbitals, made orthogonal by Löwdin's method, and our own script averages over energy, so counts and shares are approximate.", "A shell's centre is the mean energy of the middle 80% of its filled states, over all its element's atoms, and its marks are the means around their 10% and 90% points. Its count includes its share of the bonds, so a formally empty shell has one too.", "Energies are from the Fermi level, and states are counted down to −12 eV, or −17 for Ge 4s and Ge 4p. A shell may have gaps between its marks, so its centre is a mean and needn't be a level. Weight in a distant band can pull a mark far out, and the centre too.", "Densities of states are of both spins, and are converged to about 5%, except beside narrow peaks and in dips. Those at the Fermi level are averaged over about 0.1 eV, so beside a steep edge they take in its tail."], "caution": "Some of these results are doubtful; see the notes after them.", "structure": {"cell": {"a": 5.772, "c": 4.179}, "sites": [["Mg", "1a", 0, 0, 0], ["Ag", "2f", 0, 0.5, 0], ["Ag", "4k", 0.2495, 0.2495, 0.5], ["Ge", "1c", 0.5, 0.5, 0]], "relaxed_in": "r²SCAN", "starting_structure": "a calculated one from the Alexandria database"}, "values": {"filled_shells": {"Ag 4d": {"electrons_per_atom": 9.9, "centre_eV": -5.08, "lower_mark_eV": -6.3, "upper_mark_eV": -3.8}, "Ge 4s": {"electrons_per_atom": 1.8, "centre_eV": -8.28, "lower_mark_eV": -10.1, "upper_mark_eV": -2.2}, "Ge 4p": {"electrons_per_atom": 3.3, "centre_eV": -3.21, "lower_mark_eV": -6.4, "upper_mark_eV": -0.5}}, "states_at_the_fermi_level_per_eV_per_atom": 0.32, "mean_states_per_eV_per_atom_in_ranges_from_the_fermi_level": {"−1.5 to 0 eV": 0.3, "−0.3 to 0 eV": 0.28, "0 to 0.3 eV": 0.35, "0 to 1.5 eV": 0.27}, "shares_at_the_fermi_level_percent": {"Ge 4p": 25, "Ag 4d": 12, "Ge 4s": 4, "the rest": 59}, "states_at_the_fermi_level_per_eV_per_atom_of_its_element": {"Ag 4d": 0.049, "Ge 4s": 0.11, "Ge 4p": 0.65}}, "ground_state": {"method": "r²SCAN", "program": "our DFT code", "energy_above_hull_meV_per_atom": 83, "magnetic_order": "none"}, "notes_on_the_results": {"notes": ["Within 1.5 eV of the Fermi level the density of states, per eV and atom and averaged over about 0.1 eV, is highest (0.39) at −1.05 eV. Within 1.5 eV of the Fermi level it is lowest (0.22) at +0.65 eV.", "The rest of the states lies in shells that aren't named, such as most elements' outer s, or in no orbital, as between the atoms. At the Fermi level it is so large that the named shells are a poor description. Most metals' empty p shells aren't projected on, so their neighbours' counts and shares take in part of that weight."]}, "run_times": {"this_property": ["Our DFT code, r²SCAN single point with density of states (8 atoms, 324 k-points, 2,304-point k-mesh for the density of states): 16 s on 16 vCPUs (AMD EPYC)."]}}